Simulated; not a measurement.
{"formula": "DyMn4Al8", "space_group": "I4/mmm", "property": "magnetic ground state among collinear orders", "method": {"name": "r²SCAN", "program": "our DFT code", "known_error": "On metals of V to Ni other than oxides and halides in our tests, it told rightly whether a magnet has a net moment or is an antiferromagnet in 82 of 96, made strong magnets' net moments 14% too large on average, and gave moments to 13 of 22 that have no magnetic order. Its competing phases and elements may have used one too. Put on one zero, their energies agreed within 0.13 meV per atom in nine of ten, but about one magnetic run in fifty ended in another state."}, "notes": ["The moments are spins alone, and a site's is that within a sphere whose radius is about 0.4 of its atom's shortest bond.", "Dy is calculated as trivalent, with its 4f electrons held in the core, so their moment and levels are left out. Its PAW file is pslibrary's, regenerated with an added f projector that was set by agreement with VASP.", "r²SCAN can give a metal moments that are too large, or that the real one lacks, and can choose the wrong order."], "caution": "Some of these results are doubtful; see the notes after them.", "structure": {"cell": {"a": 8.885, "c": 5.084}, "sites": [["Dy", "2a", 0, 0, 0], ["Mn", "8f", 0.25, 0.25, 0.25], ["Al", "8i", 0.3419, 0, 0], ["Al", "8j", 0.279, 0.5, 0]], "relaxed_in": "r²SCAN", "starting_structure": "a calculated one from the Materials Project"}, "values": {"magnetic_order_without_4f_moments": "antiferromagnetic", "kind_of_order_is_decided_in_this_method": true, "net_moment_without_4f_moments_μB_per_formula_unit": 0.0, "site_moments_without_4f_moments_μB": {"Mn": [2.74, -2.74]}, "list_of_orders": [{"order": "parallel spins", "energy_meV_per_magnetic_atom": 0}, {"order": "the ground state's order (spins opposed in all of the Mn–Mn pairs at 2.60 Å and all at 4.41 Å)", "energy_meV_per_magnetic_atom": 1.7}, {"order": "spins opposed in half of the Mn–Mn pairs at 2.60 Å and half at 4.41 Å", "energy_meV_per_magnetic_atom": 14.3}, {"order": "spins opposed in none of the Mn–Mn pairs at 2.60 Å and 1/4 at 4.41 Å", "energy_meV_per_magnetic_atom": 35}]}, "ground_state": {"method": "r²SCAN", "program": "our DFT code", "energy_above_hull_meV_per_atom": 0}, "notes_on_the_results": {"notes": ["By their coarse meshes of k-points, the list's energies can be several meV off.", "Spins are opposed in all of the Mn–Mn pairs at 2.54 Å. The spins form alternating (111) layers, 2.0 Å apart.", "This is the lowest state found from 12 collinear starts. The list's distances and energies, per Mn, are from rougher runs with fewer k-points, on the structure relaxed from parallel spins. With the two compared states relaxed and with the full k-points, this state lies 23 meV per Mn below parallel spins. The list leaves out further states, from +54 up.", "By our own fit to the orders' energies, the couplings compete. So a non-collinear order, which this search leaves out, may be lower.", "This order ends lower than in the list, after a relaxation that strains the crystal by up to 2.3% and shifts atoms by up to 0.04 Å."]}}